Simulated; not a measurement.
{"formula": "FeSi4As4", "space_group": "P1", "property": "point defect", "of": {"defect": "Si vacancy", "site": ["Si", "1a", 0.2402, 0.3536, 0.4351]}, "method": {"name": "HSE06 supercell at one k-point, with the atoms held where r²SCAN left them after a search in PBEsol, and corrected for its size", "program": "VASP 6.6.1, with our DFT code for the band gap and the permittivities, and pydefect 0.10.1 for the correction"}, "notes": ["Each charge's spin was chosen at a k-point that splits degenerate levels, and in PBEsol unless another came close there, so a higher one may be the true one.", "HSE06 may make the gap of a non-magnetic compound of Fe far too wide, as it does pyrite's by over 1 eV, so levels may lie nearer one edge or both than is given.", "The remaining notes are on the crystal's structure and ground state.", "r²SCAN puts the magnetic metals Cr, Fe and Co too low in energy beside many of their compounds, so one that has been made can seem unstable, most of all where that element is among its competing phases.", "The gap in r²SCAN is typically 20 to 30% too narrow, by our tests."], "caution": "Some of these results are doubtful; see the notes after them.", "structure": {"cell": {"a": 5.073, "b": 5.781, "c": 6.3, "alpha": 85.16, "beta": 68.42, "gamma": 70.17}, "sites": [["Fe", "1a", 0, 0, 0], ["Si", "1a", 0.2402, 0.3536, 0.4351], ["Si", "1a", 0.3345, 0.6206, 0.8926], ["Si", "1a", 0.6936, 0.7943, 0.2132], ["Si", "1a", 0.8551, 0.98, 0.7082], ["As", "1a", 0.1617, 0.0223, 0.3142], ["As", "1a", 0.3335, 0.2321, 0.7744], ["As", "1a", 0.6372, 0.4163, 0.1194], ["As", "1a", 0.7621, 0.6573, 0.5694]], "relaxed_in": "r²SCAN", "starting_structure": "a calculated one from the Alexandria database"}, "values": {"host_band_gap_eV": 1.75}, "ground_state": {"method": "r²SCAN", "program": "our DFT code", "energy_above_hull_meV_per_atom": 82, "magnetic_order": "none"}, "notes_on_the_results": {"notes": ["Charges from +2 to −4 were calculated, in a supercell of 54 atoms whose images lie 9.8 Å apart. There, at one mean-value k-point, away from Γ, VASP relaxed 25 defect structures with PBEsol, and then, with r²SCAN, the best at each charge that the defect held. A relaxation stops, often at its first step in the second functional, once it is predicted to gain under 4 meV more in the first or 8 meV in the second, and that gain is counted. One that runs out of steps may have up to 50 meV left. The size correction (after Kumagai and Oba) uses a static permittivity of 18 to 21 by axis. Of three sites it is on the one that is lowest at a charge of 0, by 0.25 and 0.71 eV in PBEsol. Its other charges were started only there, and on another site its levels may differ. Of the four sites that Si has, only three were calculated.", "VASP then ran HSE06 on seven of the defect's structures and on the perfect cell, with the atoms held. Those are the states that were stable in r²SCAN or might become so, and the hybrid hasn't tested any other charge. The valence-band top is the perfect cell's highest level, moved by r²SCAN's step from its k-point to the true top, and the gap of 1.7 eV is HSE06's by our DFT code.", "A carrier that is widely spread in r²SCAN isn't shown to be localised in the hybrid. In so small a cell its exchange with itself and the size correction then make its level too deep, so that isn't settled.", "As the Fermi level rises through the gap, the defect's charge seems to go from +1 to 0, then −1, then −2, then −3. (+1/0) isn't settled, and came out 0.82 eV above the valence-band top and 0.93 eV below the conduction-band bottom. (0/−1) isn't settled, and came out 0.82 eV above the valence-band top and 0.92 eV below the conduction-band bottom. (−1/−2) isn't settled, and came out 1.20 eV above the valence-band top and 0.55 eV below the conduction-band bottom. (−2/−3) isn't settled, and came out 1.48 eV above the valence-band top and 0.26 eV below the conduction-band bottom.", "Counting from the valence-band top, the study from r²SCAN's energies, in the same gap, has (+1/0) at 0.20 eV; (0/−1) at 0.92 eV; (−1/−2) at 1.21 eV; (−2/−3) at 1.52 eV. Not all of that study's levels are settled.", "At a charge of 0, with two unpaired electrons and 60% of the atoms' spin on two Fe, its 4 nearest As (at first 2.32 to 2.36 Å away) move by up to 0.3 Å inwards. At a charge of −1, with one unpaired electron and 77% of the atoms' spin on three Fe, its 4 nearest As (at first 2.32 to 2.36 Å away) move by up to 0.2 Å inwards. At a charge of +1, with one unpaired electron and 72% of the atoms' spin on three Fe, its 4 nearest As (at first 2.32 to 2.36 Å away) move by up to 0.2 Å outwards and 0.3 Å inwards. At a charge of −2, with two unpaired electrons and 51% of the atoms' spin on one Fe, its 4 nearest As (at first 2.32 to 2.36 Å away) move about 0.15 Å inwards. At a charge of −3, with one unpaired electron and 62% of the atoms' spin on one Fe and two As, its 4 nearest As (at first 2.32 to 2.36 Å away) move about 0.2 Å inwards.", "At a charge of 0, HSE06 leaves a force of 0.8 eV/Å, net of any in the perfect cell, on an atom, so that state might gain up to some tenths of an eV by relaxing.", "At a charge of +1 the host's own atoms have taken moments in the hybrid, which the runs without spin lack. That can make it far too stable, so these levels and energies can't be trusted. This method has missed carriers that trap themselves on low-spin Co in its oxides, so it may miss one on Fe here, and a level near a band edge may in truth be deeper. That near the conduction-band bottom, and at so high a charge, (−2/−3) may not lie in the gap at all, given the error of the correction for the cell's size.", "The study in r²SCAN has these doubts, which the hybrid hasn't tested. Two or more of the vacancy's holes can bond the anions around it in many ways, and the search began from few of those. In our tests on cations' vacancies a wider one lowered some states by over 1 eV, and changed the stable charges of 25 of 38, mostly by adding a positive one low in the gap. So at the charges that hold that many holes the energy may be too high, and a stable charge or a level may be missing or wrong.", "In r²SCAN another spin lay about as low at a charge of 0 and −2. The hybrid wasn't run with that spin, so such a charge may be more stable than it seems here."], "on_the_method": {"known_error": "This sort of defect wasn't checked systematically, but donors' levels deeper than 0.1 eV were 0.3 eV from measured ones on average, and anion vacancies' 0.5 eV."}}, "run_times": {"this_property": ["Our DFT code, r²SCAN single point (9 atoms, 75 k-points): 14 s on 4 vCPUs (AMD EPYC).", "Our DFT code, HSE06 single point with band energies (9 atoms, 120 k-points, bands at 8 k-points): 4.3 min on 16 vCPUs (AMD EPYC).", "Our DFT code, r²SCAN single point with band energies (9 atoms, 150 k-points, bands at 4 k-points): 14 s on 4 vCPUs (AMD EPYC).", "Our DFT code, r²SCAN DFPT Γ-point phonons, permittivity and Born charges with their ground state (9 atoms, 150 k-points, further k-points of its own for the field's response): 55 s on 16 vCPUs (AMD EPYC).", "pydefect, finite-size charge corrections, 33 runs: 2 to 4 s each on 4 vCPUs, summing to 69 s.", "Its runs, timed or not, include those on the perfect crystal, and the semilocal search for the defect's structures."]}}